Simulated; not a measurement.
{"formula": "MgCd2O3", "space_group": "Cc", "property": "dielectric response", "method": {"name": "r²SCAN perturbation theory, at 0 K", "program": "dft", "known_error": "In our tests against measurements, in r²SCAN, electronic permittivities of main-group and closed-shell compounds were typically 4% too high (65 crystals), and static ones under 20 were 4% off (85, mostly measured at room temperature)."}, "notes": ["In our tests on crystals that have gaps under 1.5 eV and no Pb or Bi, the electronic permittivity was up to 40% off.", "The indices and the reflectance, at normal incidence, hold well below the gap and above the vibrations, and the polarisability is by Clausius and Mossotti's relation. A single permittivity is a mean over directions, and the single index and the reflectance follow from the mean electronic permittivity. The principal indices are listed lowest first, and the birefringence is their spread.", "Tensors have x along a and y in the plane of a and b, and a Born tensor is that of the atom at its site's listed position, with a row for each direction of the field. An element's sites are numbered in the structure's order.", "The listed frequencies are harmonic, at Γ and transverse, with each degenerate set given once. Stability away from Γ wasn't calculated.", "The static permittivity is for a cell that keeps its shape, so it leaves out any part from a piezoelectric strain.", "The remaining notes are on the crystal's structure and ground state.", "The gap of an oxide of Zn, Cd, In or tetravalent Sn in r²SCAN is often half the real one."], "caution": "Some of these results are doubtful; see the notes after them.", "values": {"static_permittivity": 8.71, "electronic_permittivity": 4.46, "ionic_permittivity": 4.25, "refractive_index": 2.11, "principal_refractive_indices": [2.105, 2.111, 2.12], "birefringence": 0.015, "reflectance_below_the_gap": 0.128, "electronic_polarisability_Å3_per_formula_unit": 11.2, "static_permittivity_tensor": [[8.81, 0, -0.31], [0, 8.51, 0], [-0.31, 0, 8.82]], "electronic_permittivity_tensor": [[4.48, 0, -0.03], [0, 4.46, 0], [-0.03, 0, 4.45]], "born_charges_e": [{"site": "Mg", "mean": 1.84, "tensor": [[1.85, 0.01, 0.04], [0.02, 1.87, 0.13], [0.05, -0.15, 1.81]]}, {"site": "Cd1", "mean": 2.23, "tensor": [[2.22, -0.18, 0.01], [0.19, 2.23, 0.13], [0.01, -0.13, 2.23]]}, {"site": "Cd2", "mean": 2.23, "tensor": [[2.23, 0.17, -0.04], [-0.18, 2.23, -0.01], [-0.06, -0.01, 2.22]]}, {"site": "O1", "mean": -2.04, "tensor": [[-2.13, 0.06, -0.05], [0.07, -2.09, -0.1], [-0.02, -0.06, -1.91]]}, {"site": "O2", "mean": -2.13, "tensor": [[-2.16, 0.1, -0.07], [0.07, -2.04, -0.08], [-0.05, -0.08, -2.18]]}, {"site": "O3", "mean": -2.13, "tensor": [[-2.01, 0.04, 0.11], [0, -2.19, 0], [0.05, -0.03, -2.18]]}], "infrared_active_frequencies_cm-1": [59, 65, 73, 81, 106, 108, 124, 132, 142, 191, 242, 263, 271, 293, 341, 360, 374, 377, 399, 400, 411, 417, 448, 450, 456, 463, 489, 511, 517, 520, 525, 529, 530], "permittivity_that_each_adds": [0.0, 0.0, 0.02, 0.0, 0.01, 0.06, 0.06, 0.0, 0.04, 0.22, 0.27, 0.43, 0.0, 0.03, 0.05, 0.85, 0.24, 0.32, 0.18, 0.26, 0.26, 0.21, 0.0, 0.01, 0.0, 0.2, 0.1, 0.0, 0.15, 0.01, 0.01, 0.1, 0.16], "other_optical_frequencies_cm-1": [], "highest_polar_longitudinal_frequency_cm-1": 586}, "structure": {"cell": {"a": 5.968, "b": 10.457, "c": 5.924, "beta": 108.53}, "sites": [["Mg", "4a", 0, 0.0795, 0], ["Cd", "4a", 0.0026, 0.2433, 0.4986], ["Cd", "4a", 0.4964, 0.0841, 0.4985], ["O", "4a", 0.1088, 0.0676, 0.3522], ["O", "4a", 0.1174, 0.2349, 0.8893], ["O", "4a", 0.1526, 0.4147, 0.3887]], "relaxed_in": "r²SCAN", "starting_structure": "a calculated one from the Alexandria database"}, "ground_state": {"method": "r²SCAN", "program": "dft", "energy_above_hull_meV_per_atom": 108, "magnetic_order": "none"}, "notes_on_the_results": {"notes": ["The k-mesh may be coarse for the vibrations. It wasn't refined further, since a small error in their forces would change the static permittivity by under 4%.", "The least direct gap is only 1.05 eV in r²SCAN, whose gaps are usually too narrow, so the electronic permittivity and the figures that grow with it may be too large. In our tests r²SCAN's ε∞ was 7% above measurement in GaAs, but 29% in Cu₂O, whose band edge has d states.", "Of the 4.25 that the ions add to the mean permittivity, 0.85 comes from the vibration at 360 cm⁻¹ (kinetic energy 88% O) and 0.43 from that at 263 cm⁻¹ (38% Mg, 33% O and 29% Cd). The lowest vibration that adds 0.1 or more is at 191 cm⁻¹ (44% Mg, 28% Cd and 28% O), and adds 0.22. The polar vibrations' mean frequency, weighted by what each adds and taken over inverse squares, is 314 cm⁻¹. That leaves out those under 124 cm⁻¹, which together add only 0.09.", "The lowest optical vibration's kinetic energy is 87% Cd and 10% O, and the highest one's 68% O and 32% Mg.", "The remaining notes are on the crystal's structure and ground state.", "Another structure of this formula, one from Alexandria in space group Cmc2_1, lies 23 meV per atom below the crystal."]}, "run_times": {"this_property": ["r²SCAN DFPT Γ-point phonons, permittivity and Born charges with their ground state (12 atoms, 135 k-points, 525-point k-mesh for the density and further k-points of its own for the field's response): 4.7 min on 16 vCPUs (AMD EPYC)."]}}